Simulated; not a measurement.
{"material": "amorphous SiO₂/largely crystalline HfO₂ with an oxide layer of 75% Nb and 25% B", "family": "dipole layers between amorphous silica and largely crystalline hafnia", "design": {"dopant": "Nb", "codopant": "B", "share": 25}, "added_cations_1e14_per_cm2": {"B": 1.81, "Nb": 5.44}, "method": "Learned potentials made this structure. NEP89 quenched the two films, and PET-MAD relaxed them, and then, with every mass set to 25 u, melted the middle of the stack at 5000 K, held it at 3200 K for 4.5 ps, cooled it to 1400 K in 9 ps and then to 100 K, and relaxed it. r²SCAN at 500 eV (PAW, Γ point, dipole correction) then relaxed it for up to 12 steps, towards 0.12 eV/Å. Atoms tagged 0 stayed where the potentials put them, and those tagged 2 moved as one body. The undoped stacks' and crystalline oxides' values were calculated beforehand in the DFT code, with the same PAW files. A threshold shift is the vacuum step of a blank, which is the same stack with a layer of HfO₂, less this stack's.", "check_against_measurements": "This method missed its check: for six elements, differences between mean shifts were 0.32 V off, where 0.25 was allowed and predicting no change gives 0.44. That supports a large change's direction, and not its size. The other quantities are unchecked. No measured shift was compared for B. No measured shift was compared for Nb.", "limits": "There is no silicon channel, gate metal or fixed charge, and the layer was put at the interface by hand. The potentials have no explicit long-range electrostatics. PET-MAD's energies favour large dipoles more than r²SCAN's do, so it probably exaggerates differences between layers. The slab's free faces can set its gap. The melt's height is fixed by an assumed volume for each oxide, which the added thickness mostly repeats.", "note": "This is one small glass. Its step scatters from glass to glass by 0.6 to 1.2 V, depending on the layer, so only the mean of many is a prediction. A state's shares are as the DFT code divides it among the atoms, and another division would give other shares.", "zero_of_the_shifts": "The blank only adds HfO₂ to HfO₂, which should shift nothing, yet its vacuum step lies 0.26 ± 0.05 V from that of the stack with no layer, for an unknown cause. So the zero of these shifts is unsure by about that much, and those from the blank were mostly more negative than the measured ones. This layer's mean shift is negative from the blank and positive from the stack with no layer, so the calculation doesn't show which way it moves a threshold.", "threshold_shift_of_all_cells_V": {"mean": -0.247, "standard_error": 0.063, "cells": 122, "mean_from_the_stack_with_no_layer": 0.011}, "r2SCAN": {"vacuum_step_hafnia_less_silica_eV": -1.916, "slab_gap_eV": 3.22, "highest_filled_state_shares": {"O": 0.95, "Si": 0.03, "Hf": 0.02, "Nb": 0.0, "B": 0.0}, "lowest_empty_state_shares": {"O": 0.33, "Si": 0.01, "Hf": 0.05, "Nb": 0.61, "B": 0.01}, "threshold_shift_V": 0.89, "largest_force_left_eV_per_angstrom": 0.085, "dopants": {"B": {"effective_coordination_number": 2.98, "oxygen_bond_angstrom": 1.371, "share_of_its_oxygens_on_Si": 0.33, "share_of_its_oxygens_on_Hf": 0.17}, "Nb": {"effective_coordination_number": 4.34, "oxygen_bond_angstrom": 1.9, "share_of_its_oxygens_on_Si": 0.15, "share_of_its_oxygens_on_Hf": 0.65}}, "Si_O_Si_bridges": 43, "oxygens_on_one_Si": 10, "O_O_bonds": 0}, "structure_from_the_learned_potentials": {"cell_angstrom": [10.5, 10.5, 29.0], "elements": "O Si O Si O O O O O O Si O Si O O O O Si O Si O O O Si O O Si O O O O Si Si Si O O Si O Si O O O O O O O Si Si Si O Si O Si Si O Si O O O O Si O Si Si O O O O O O Si O O Hf O O O O O O O Hf O O Hf O O Hf Hf Hf Hf O O O O O Hf O O O O O Hf O Hf Hf Hf O Hf O Hf Hf O O O Hf O Hf Hf O O O O Hf O O O O O O Hf O O Hf O O Hf O O Hf Hf O O O Nb O Nb B O O Nb O O Nb O Nb O B O O O O O O Nb O O O O O", "tags": "10001100010110110101101110011001111100011100111000100111100001000000010011211212221112221112221121211221212112211211211221221222211222112112221111111111111111111111111111", "positions_angstrom": [[1.449, 2.268, 10.341], [8.499, 0.38, 6.242], [6.005, 5.307, 7.834], [9.253, 5.872, 6.777], [6.585, 4.003, 14.018], [6.818, 3.364, 9.77], [2.183, 1.842, 8.023], [8.112, 10.235, 7.685], [0.698, 2.908, 6.102], [2.688, 8.27, 9.721], [9.8, 2.844, 6.949], [7.538, 6.808, 10.338], [0.928, 1.489, 9.066], [5.594, 0.103, 7.216], [2.319, 6.887, 12.215], [9.132, 3.357, 13.513], [1.512, 9.627, 7.691], [6.345, 2.092, 10.703], [10.091, 1.973, 8.286], [8.104, 7.785, 9.16], [4.388, 4.314, 9.519], [7.318, 10.379, 5.23], [6.518, 0.771, 9.743], [1.801, 6.303, 13.663], [7.224, 2.122, 12.07], [7.854, 5.862, 5.945], [1.434, 7.113, 5.928], [0.408, 0.153, 9.809], [0.769, 8.776, 11.507], [1.994, 0.681, 5.662], [9.397, 4.352, 7.316], [10.112, 9.642, 10.777], [9.712, 4.688, 12.712], [1.332, 3.256, 11.55], [0.119, 1.001, 15.375], [4.295, 7.744, 14.714], [5.011, 2.874, 6.027], [5.503, 6.865, 5.727], [4.252, 7.87, 5.735], [6.764, 8.728, 8.834], [9.201, 10.299, 11.999], [1.398, 2.485, 12.994], [9.069, 6.907, 8.04], [4.816, 9.271, 5.019], [9.237, 8.731, 9.805], [3.289, 9.241, 12.197], [4.179, 3.872, 11.073], [2.5, 8.381, 8.083], [2.096, 2.129, 6.418], [8.59, 2.023, 6.22], [2.284, 8.269, 11.326], [5.71, 4.23, 5.446], [5.738, 3.947, 8.71], [7.562, 6.868, 11.974], [6.186, 6.889, 12.772], [7.562, 2.821, 13.504], [8.447, 5.568, 12.378], [1.685, 7.072, 7.547], [0.053, 6.23, 5.809], [9.991, 10.393, 5.936], [1.025, 9.971, 6.161], [4.966, 4.711, 12.141], [6.66, 10.376, 8.397], [6.28, 5.552, 6.233], [3.852, 8.416, 7.201], [5.303, 1.534, 5.145], [3.381, 3.003, 5.993], [5.571, 2.79, 7.572], [1.128, 8.597, 5.333], [10.457, 4.084, 11.404], [5.718, 0.02, 5.592], [2.946, 6.941, 5.242], [1.069, 2.607, 20.378], [8.909, 9.383, 18.48], [6.405, 9.25, 22.161], [2.958, 5.366, 14.34], [6.353, 7.471, 18.364], [6.403, 4.003, 22.163], [4.623, 4.096, 15.654], [8.156, 3.677, 23.974], [8.155, 8.928, 23.974], [4.653, 5.117, 22.456], [1.46, 5.907, 17.468], [9.882, 6.556, 15.998], [6.394, 3.383, 16.15], [9.904, 9.251, 22.158], [1.162, 1.235, 23.921], [8.153, 10.366, 22.448], [5.17, 5.57, 13.912], [3.022, 5.986, 19.375], [5.312, 7.321, 16.68], [9.907, 1.276, 21.967], [4.656, 1.235, 23.92], [2.901, 4.004, 22.163], [0.812, 4.072, 15.731], [2.44, 8.615, 17.797], [4.655, 10.365, 22.449], [9.763, 0.474, 19.108], [1.152, 3.675, 23.981], [1.589, 7.49, 14.787], [4.847, 10.056, 20.244], [6.404, 6.527, 21.972], [2.904, 7.781, 23.553], [8.162, 5.078, 20.422], [2.903, 2.528, 23.548], [2.928, 2.426, 19.876], [9.904, 2.53, 23.549], [6.253, 4.215, 17.935], [9.718, 2.256, 19.814], [1.15, 8.928, 23.975], [1.154, 5.116, 22.456], [9.69, 6.528, 19.851], [10.315, 7.913, 18.43], [2.906, 1.281, 21.961], [4.666, 5.188, 20.32], [2.879, 4.489, 16.519], [4.65, 3.675, 23.977], [6.167, 8.278, 20.084], [5.956, 1.115, 19.083], [9.907, 4.0, 22.162], [8.147, 1.238, 23.918], [1.136, 5.746, 20.218], [1.16, 6.488, 23.925], [1.153, 10.367, 22.448], [7.558, 2.346, 19.658], [2.909, 6.531, 21.969], [2.902, 9.255, 22.166], [9.904, 6.527, 21.971], [8.156, 6.487, 23.927], [8.922, 5.715, 18.22], [6.423, 4.138, 19.813], [6.402, 1.278, 21.962], [4.655, 8.925, 23.974], [6.405, 7.779, 23.553], [0.302, 9.397, 16.33], [7.144, 10.015, 19.399], [9.904, 7.783, 23.55], [3.984, 7.79, 19.803], [1.46, 9.856, 20.278], [6.402, 2.53, 23.546], [8.156, 5.117, 22.454], [4.654, 6.484, 23.931], [8.325, 8.033, 20.112], [2.918, 3.919, 18.517], [3.632, 9.36, 14.075], [0.394, 5.496, 13.48], [2.944, 9.489, 19.322], [8.435, 9.458, 12.81], [3.892, 6.115, 17.452], [8.44, 8.15, 12.446], [9.727, 4.69, 16.959], [2.708, 2.417, 15.78], [6.143, 1.472, 17.078], [0.786, 7.506, 16.598], [8.345, 3.974, 16.09], [1.19, 2.446, 14.859], [4.985, 2.588, 20.06], [0.839, 10.319, 15.529], [10.092, 3.278, 18.17], [2.053, 10.247, 14.86], [7.276, 1.828, 14.789], [6.278, 6.12, 15.584], [3.333, 0.849, 18.741], [5.629, 9.331, 16.398], [6.83, 10.466, 15.532], [2.639, 4.155, 11.457], [4.771, 2.316, 11.08], [4.975, 0.02, 14.217], [8.159, 9.967, 16.705], [7.745, 9.857, 13.935]]}, "structure_after_r2SCAN": {"cell_angstrom": [10.5, 10.5, 29.0], "elements": "O Si O Si O O O O O O Si O Si O O O O Si O Si O O O Si O O Si O O O O Si Si Si O O Si O Si O O O O O O O Si Si Si O Si O Si Si O Si O O O O Si O Si Si O O O O O O Si O O Hf O O O O O O O Hf O O Hf O O Hf Hf Hf Hf O O O O O Hf O O O O O Hf O Hf Hf Hf O Hf O Hf Hf O O O Hf O Hf Hf O O O O Hf O O O O O O Hf O O Hf O O Hf O O Hf Hf O O O Nb O Nb B O O Nb O O Nb O Nb O B O O O O O O Nb O O O O O", "tags": "10001100010110110101101110011001111100011100111000100111100001000000010011211212221112221112221121211221212112211211211221221222211222112112221111111111111111111111111111", "positions_angstrom": [[1.562, 2.421, 10.246], [8.499, 0.38, 6.242], [6.005, 5.307, 7.834], [9.253, 5.872, 6.777], [6.888, 4.105, 13.768], [6.881, 3.402, 9.713], [2.183, 1.842, 8.023], [8.112, 10.235, 7.685], [0.698, 2.908, 6.102], [2.795, 8.333, 9.685], [9.8, 2.844, 6.949], [7.682, 6.854, 10.307], [0.955, 1.551, 9.069], [5.594, 0.103, 7.216], [2.554, 6.897, 12.033], [9.402, 3.442, 13.327], [1.512, 9.627, 7.691], [6.502, 2.12, 10.661], [10.091, 1.973, 8.286], [8.164, 7.848, 9.125], [4.369, 4.208, 9.52], [7.318, 10.379, 5.23], [6.568, 0.789, 9.722], [2.054, 6.435, 13.515], [7.528, 2.144, 11.906], [7.854, 5.862, 5.945], [1.434, 7.113, 5.928], [0.539, 0.228, 9.878], [0.839, 8.72, 11.429], [1.994, 0.681, 5.662], [9.397, 4.352, 7.316], [10.209, 9.664, 10.749], [9.973, 4.822, 12.633], [1.495, 3.266, 11.554], [0.234, 1.199, 15.606], [4.553, 7.93, 14.611], [5.011, 2.874, 6.027], [5.503, 6.865, 5.727], [4.252, 7.87, 5.735], [6.778, 8.74, 8.847], [9.356, 10.379, 11.98], [1.431, 2.36, 12.915], [9.069, 6.907, 8.04], [4.816, 9.271, 5.019], [9.286, 8.849, 9.729], [3.316, 9.342, 12.184], [4.35, 3.864, 11.11], [2.5, 8.381, 8.083], [2.096, 2.129, 6.418], [8.59, 2.023, 6.22], [2.391, 8.331, 11.267], [5.71, 4.23, 5.446], [5.738, 3.947, 8.71], [7.781, 6.955, 11.921], [6.398, 7.024, 12.689], [7.857, 2.899, 13.3], [8.699, 5.69, 12.327], [1.685, 7.072, 7.547], [0.053, 6.23, 5.809], [9.991, 10.393, 5.936], [1.025, 9.971, 6.161], [5.22, 4.867, 11.944], [6.66, 10.376, 8.397], [6.28, 5.552, 6.233], [3.852, 8.416, 7.201], [5.303, 1.534, 5.145], [3.381, 3.003, 5.993], [5.571, 2.79, 7.572], [1.128, 8.597, 5.333], [10.754, 4.268, 11.336], [5.718, 0.02, 5.592], [2.946, 6.941, 5.242], [1.548, 2.626, 20.068], [9.418, 9.476, 18.119], [6.886, 9.296, 21.795], [3.214, 5.544, 14.248], [6.881, 7.635, 18.0], [6.884, 4.049, 21.796], [4.95, 4.164, 15.366], [8.637, 3.723, 23.607], [8.636, 8.975, 23.608], [5.134, 5.164, 22.09], [1.884, 6.008, 17.204], [10.36, 6.658, 15.727], [6.739, 3.511, 15.877], [10.385, 9.297, 21.792], [1.643, 1.281, 23.555], [8.635, 10.412, 22.082], [5.421, 5.649, 13.74], [3.488, 6.017, 19.098], [5.623, 7.445, 16.462], [10.388, 1.323, 21.6], [5.137, 1.281, 23.554], [3.382, 4.05, 21.797], [1.184, 4.052, 15.495], [2.904, 8.758, 17.256], [5.136, 10.411, 22.082], [10.273, 0.59, 18.697], [1.633, 3.721, 23.615], [1.922, 7.772, 14.5], [5.337, 10.111, 19.866], [6.885, 6.574, 21.605], [3.385, 7.827, 23.186], [8.661, 5.099, 20.069], [3.384, 2.574, 23.182], [3.404, 2.463, 19.555], [10.386, 2.577, 23.183], [6.671, 4.365, 17.637], [10.201, 2.35, 19.472], [1.631, 8.974, 23.609], [1.635, 5.162, 22.089], [10.155, 6.547, 19.504], [10.856, 7.973, 18.211], [3.388, 1.327, 21.594], [5.16, 5.26, 19.986], [3.228, 4.516, 16.252], [5.131, 3.721, 23.61], [6.729, 8.346, 19.742], [6.465, 1.158, 18.836], [10.388, 4.046, 21.796], [8.628, 1.284, 23.552], [1.594, 5.743, 19.91], [1.641, 6.534, 23.558], [1.634, 10.413, 22.081], [8.041, 2.422, 19.331], [3.39, 6.577, 21.602], [3.384, 9.302, 21.8], [10.385, 6.573, 21.605], [8.637, 6.533, 23.56], [9.261, 5.898, 17.851], [6.903, 4.187, 19.483], [6.883, 1.324, 21.596], [5.136, 8.971, 23.608], [6.886, 7.825, 23.187], [0.393, 9.458, 16.269], [7.75, 10.13, 19.248], [10.386, 7.829, 23.184], [4.41, 7.882, 19.347], [1.994, 9.869, 19.863], [6.883, 2.576, 23.18], [8.637, 5.163, 22.087], [5.135, 6.53, 23.564], [8.814, 8.052, 19.792], [3.342, 3.987, 18.259], [3.69, 9.468, 14.052], [0.639, 5.644, 13.421], [3.444, 9.573, 18.852], [8.573, 9.528, 12.749], [4.3, 6.138, 17.192], [8.669, 8.226, 12.381], [10.078, 4.833, 16.628], [3.104, 2.449, 15.634], [6.485, 1.622, 16.85], [1.249, 7.616, 16.402], [8.706, 4.064, 15.804], [1.524, 2.331, 14.796], [5.464, 2.642, 19.749], [0.888, 10.483, 15.561], [10.519, 3.53, 17.947], [2.06, 10.508, 14.804], [7.549, 1.916, 14.582], [6.572, 6.236, 15.362], [3.795, 0.938, 18.371], [5.81, 9.522, 16.37], [6.99, 10.604, 15.414], [2.876, 4.036, 11.706], [4.98, 2.337, 11.201], [4.992, 0.165, 14.196], [8.369, 10.093, 16.511], [7.787, 9.889, 13.812]]}, "run_times": ["melt and quench of 2 cells with the learned potential PET-MAD, 64 runs (170 atoms): 2,084 to 5,626 s each on 4 vCPUs (AMD EPYC, Intel Xeon).", "r²SCAN relaxation, 126 runs (170 atoms): 123 to 1,141 s each on 16 vCPUs (AMD EPYC, Intel Xeon).", "HSE06 single point, 4 runs (170 atoms): 560 to 1,243 s each on 16 vCPUs (Intel Xeon)."]}